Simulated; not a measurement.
{"material": "amorphous Al₅₃Ge₃₆Sr₁₁ oxide", "family": "silicate glasses and oxynitrides", "design": {"base": "Al", "second": "Sr", "second_percent": 11, "third": "Ge", "third_percent": 36, "fourth": null, "fourth_percent": 0, "nitrogen": 0}, "nominal_atomic_percent": {"Al": 20.19, "Ge": 13.71, "O": 61.9, "Sr": 4.19}, "method": "One cell of this glass, which learned potentials quenched from the melt and DFT then relaxed. One cell's values scatter about the glass's. Springs kept the hot anions from pairing. So fast a quench leaves more disorder than a real glass has, and the composition may really crystallise or unmix. VASP then calculated the cells in r²SCAN+rVV10 at one k-point, without spin. A cell counts as relaxed if no force is over 0.15 eV/Å. A learned potential proposes how the ions follow a strain or a field, and directions in which it slides are pinned. That can leave one cell's modulus a fifth too high. The moduli are Voigt's averages, an upper bound. Neighbours are counted within 1.32 times the cation's usual distance to its three nearest anions, and their means are over the cations. The mean bond length averages each kind of bond's median. The formation energy is from the elements' crystals and molecules, whose runs had their own cutoff and k-meshes, with no correction. The electrons' responses are plain r²SCAN's. The spectrum is of independent electrons on a finer mesh, with the empty bands raised by HSE06's shift. Tauc's line is fitted where α is 30,000 to 200,000 per cm, and no gap is given where it ends well below the cells' lowest transitions. The index is at 633 nm, from ε∞ in a finite field, with that spectrum's dispersion.", "check_against_measurements": {"summary": "Against measurements on dense films and bulk glasses of oxides and oxynitrides, this method's mean error, and its root-mean-square error in a change, were: density 1% low and 5% (45 cases); Young's modulus 18% low and 21% (29 cases); index 1% high and 3% (34 cases); dielectric constant κ 3% low and 37% (76 cases); Tauc gap 13% low and 23% (31 cases, and 1 with no value). Over amorphous materials of all sorts, they were 1% high and 2% for 50 bond lengths, and 1% high and 13% for 53 coordination numbers. No formation energy or thermal conductivity was compared.", "properties": {"density": {"bar": "met", "least_change_taken_as_resolved": "12%"}, "Young's modulus": {"bar": "missed, with an error in a change of 21% (23% among films), against a bar of 11% and 64% for predicting no change", "least_change_taken_as_resolved": "26%"}, "refractive index": {"bar": "missed, with an error in a change of 4.1% among films, against a bar of 3.5% and 19% for predicting no change", "least_change_taken_as_resolved": "7%"}, "dielectric constant κ": {"bar": "missed, with an error in a change of 37% (45% among films), against a bar of 15% and 90% for predicting no change", "least_change_taken_as_resolved": "45%"}, "Tauc gap": {"bar": "missed, with an error in a change of 23%, against a bar of 9% and 39% for predicting no change", "least_change_taken_as_resolved": "26%"}, "mean bond length": {"bar": "missed, with an error in a change of 2.7% among films, against a bar of 2% and 22% for predicting no change", "least_change_taken_as_resolved": "4%"}, "mean coordination number": {"bar": "missed, with an error in a change of 13% (15% among films), against a bar of 10% and 69% for predicting no change", "least_change_taken_as_resolved": "17%"}}}, "atoms_in_the_cell": {"Al": 20, "Ge": 13, "O": 61, "Sr": 5}, "density_g_per_cm3": 3.828, "youngs_modulus_gpa": 98.373, "mean_coordination": 4.842, "mean_bond_length_angstrom": 1.965, "formation_energy_ev_per_atom": -2.672, "static_dielectric_constant": 9.513, "refractive_index": 1.709, "tauc_gap_ev": 4.668, "bulk_modulus_gpa": 75.967, "shear_modulus_gpa": 38.302, "electronic_dielectric_constant": 2.865, "hse06_gap_between_levels_at_gamma_ev": 4.367, "failures": [], "structure_from_the_learned_potential": {"cubic_cell_side_angstrom": 10.839, "positions_angstrom": {"Al": [[7.533, 3.497, 6.319], [4.033, 6.424, 2.52], [4.06, 10.501, 5.704], [7.835, 4.715, 1.418], [9.162, 10.545, 7.598], [3.789, 3.865, 3.217], [2.602, 1.969, 1.818], [10.77, 3.744, 0.835], [4.334, 0.177, 10.489], [6.67, 9.611, 6.486], [6.638, 1.286, 8.336], [7.64, 7.222, 10.612], [9.925, 2.59, 8.547], [0.008, 0.954, 2.853], [9.76, 9.687, 0.829], [2.037, 1.509, 7.205], [3.577, 7.542, 5.183], [1.631, 9.172, 6.4], [4.746, 2.62, 6.065], [10.084, 2.162, 5.868]], "Ge": [[10.066, 9.743, 4.533], [8.079, 6.686, 7.377], [5.911, 5.561, 4.956], [2.029, 2.377, 9.917], [1.653, 3.643, 4.873], [7.418, 8.422, 3.818], [10.62, 6.652, 0.586], [2.758, 5.218, 10.767], [9.095, 3.313, 3.629], [10.307, 8.034, 8.543], [5.7, 8.862, 1.146], [8.436, 1.892, 0.045], [1.642, 9.995, 9.572]], "O": [[6.329, 8.414, 10.424], [7.496, 2.96, 1.05], [7.497, 5.385, 6.332], [0.91, 3.036, 8.611], [6.967, 6.034, 0.825], [6.273, 2.588, 7.231], [10.191, 1.114, 7.46], [2.849, 6.894, 3.716], [0.82, 8.991, 4.812], [4.972, 5.215, 3.405], [1.452, 5.148, 5.678], [10.263, 0.754, 4.536], [1.007, 5.139, 0.324], [3.487, 2.454, 7.335], [9.168, 7.964, 0.508], [9.153, 8.251, 3.985], [7.092, 9.035, 2.206], [6.913, 9.801, 4.749], [3.502, 5.116, 1.494], [1.281, 2.62, 0.708], [6.052, 3.812, 5.219], [9.857, 2.891, 10.377], [8.723, 0.298, 0.639], [3.104, 1.296, 0.157], [4.713, 6.367, 5.97], [4.398, 7.875, 1.688], [3.81, 9.202, 4.557], [9.822, 7.057, 7.146], [7.464, 0.051, 7.373], [5.019, 9.777, 6.955], [8.068, 4.593, 3.164], [10.251, 10.129, 2.543], [9.493, 9.625, 6.184], [9.184, 3.336, 7.105], [7.004, 7.999, 7.067], [3.517, 3.549, 5.0], [10.015, 2.507, 2.27], [3.305, 9.613, 9.896], [0.567, 9.86, 0.073], [1.744, 0.8, 8.896], [4.208, 2.404, 2.397], [8.144, 1.808, 9.149], [6.657, 6.913, 4.076], [4.985, 10.456, 1.203], [3.154, 3.749, 9.851], [1.098, 2.283, 5.911], [10.458, 3.688, 4.636], [0.185, 6.988, 9.711], [1.706, 0.763, 2.677], [8.29, 2.394, 4.928], [2.42, 10.751, 6.446], [2.611, 7.768, 6.622], [4.848, 1.109, 5.155], [0.623, 7.354, 1.896], [3.233, 6.396, 9.631], [9.285, 9.383, 8.938], [1.935, 3.592, 3.1], [0.931, 9.114, 8.123], [9.597, 5.144, 1.062], [8.041, 6.447, 9.093], [5.536, 0.723, 9.468]], "Sr": [[0.253, 6.534, 4.206], [6.065, 1.002, 3.096], [2.249, 9.17, 2.518], [4.668, 7.979, 8.485], [2.773, 4.976, 7.587]]}}, "structure_relaxed_by_dft": {"cubic_cell_side_angstrom": 10.792, "positions_angstrom": {"Al": [[7.448, 3.459, 6.297], [4.136, 6.409, 2.514], [3.938, 10.451, 5.735], [7.727, 4.681, 1.386], [9.298, 10.439, 7.539], [3.758, 3.876, 3.191], [2.575, 1.972, 1.8], [10.71, 3.695, 0.855], [4.416, 0.221, 10.492], [6.582, 9.611, 6.423], [6.7, 1.169, 8.254], [7.581, 7.183, 10.535], [9.88, 2.602, 8.485], [10.745, 0.946, 2.791], [9.713, 9.6, 0.812], [1.883, 1.51, 7.202], [3.484, 7.541, 5.157], [1.332, 9.18, 6.332], [4.657, 2.598, 6.088], [9.997, 2.177, 5.802]], "Ge": [[10.144, 9.696, 4.426], [8.046, 6.668, 7.304], [5.857, 5.566, 4.993], [2.064, 2.375, 9.835], [1.625, 3.609, 4.82], [7.38, 8.426, 3.844], [10.545, 6.576, 0.629], [2.739, 5.239, 10.765], [8.982, 3.321, 3.587], [10.345, 7.94, 8.547], [5.757, 8.877, 1.166], [8.396, 1.877, 10.792], [1.694, 9.923, 9.619]], "O": [[6.339, 8.442, 10.369], [7.419, 2.938, 0.979], [7.448, 5.372, 6.246], [0.924, 2.986, 8.5], [6.882, 6.02, 0.802], [6.239, 2.472, 7.205], [10.189, 1.145, 7.397], [2.889, 6.844, 3.658], [0.966, 8.991, 4.51], [4.997, 5.164, 3.419], [1.394, 5.092, 5.655], [10.118, 0.748, 4.482], [1.009, 5.098, 0.448], [3.383, 2.426, 7.341], [9.111, 7.894, 0.466], [9.092, 8.239, 4.21], [7.185, 8.992, 2.192], [6.904, 9.859, 4.715], [3.554, 5.094, 1.508], [1.255, 2.56, 0.652], [5.933, 3.803, 5.304], [9.799, 2.93, 10.299], [8.744, 0.291, 0.581], [3.198, 1.374, 0.136], [4.634, 6.392, 5.998], [4.464, 7.865, 1.683], [3.873, 9.162, 4.559], [9.799, 6.996, 7.129], [7.602, 10.776, 7.235], [4.976, 9.809, 6.999], [7.871, 4.536, 3.139], [10.119, 10.071, 2.523], [10.231, 9.574, 6.296], [9.113, 3.342, 7.048], [7.041, 8.01, 6.891], [3.464, 3.536, 4.971], [9.922, 2.494, 2.234], [3.373, 9.604, 9.965], [0.602, 9.748, 0.153], [1.696, 0.763, 8.918], [4.175, 2.392, 2.407], [8.176, 1.76, 9.047], [6.534, 6.955, 4.057], [5.041, 10.473, 1.273], [3.12, 3.809, 9.789], [1.048, 2.241, 5.807], [10.351, 3.692, 4.576], [0.077, 6.744, 9.666], [1.653, 0.753, 2.624], [8.187, 2.384, 4.892], [2.291, 10.687, 6.444], [2.343, 7.735, 6.457], [4.742, 1.093, 5.176], [0.57, 7.369, 1.903], [3.142, 6.47, 9.648], [9.305, 9.303, 8.893], [1.899, 3.573, 3.035], [1.062, 8.939, 8.251], [9.513, 5.084, 1.111], [7.82, 6.389, 8.996], [5.683, 0.622, 9.475]], "Sr": [[0.335, 6.551, 4.207], [6.04, 1.076, 3.182], [2.313, 9.133, 2.43], [4.663, 7.958, 8.506], [2.682, 5.032, 7.555]]}}, "run_times": ["melt and quench on the learned potential PET-MAD-S 1.6 (with VASP's single points, to correct its pressure), 6 runs (97 to 100 atoms): 6,715 to 7,736 s each on 4 vCPUs (AMD EPYC).", "r²SCAN+rVV10 relaxation in VASP, 6 runs (97 to 100 atoms): 459 to 1,568 s each on 16 vCPUs (AMD EPYC, Intel Xeon).", "r²SCAN response to a field in VASP, 4 runs (97 to 100 atoms): 1,707 to 2,462 s each on 16 vCPUs (AMD EPYC).", "r²SCAN+rVV10 force constants in VASP, 4 runs (97 to 100 atoms): 909 to 1,695 s each on 16 vCPUs (AMD EPYC, Intel Xeon).", "r²SCAN+rVV10 elastic constants in VASP, 6 runs (97 to 100 atoms): 1,311 to 2,015 s each on 16 vCPUs (AMD EPYC, Intel Xeon).", "HSE06 levels in VASP, 4 runs (97 to 100 atoms): 178 to 300 s each on 16 vCPUs (AMD EPYC, Intel Xeon).", "r²SCAN optical spectrum in VASP, 4 runs (97 to 100 atoms): 587 to 2,259 s each on 16 vCPUs (AMD EPYC)."]}